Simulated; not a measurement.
{"material": "amorphous SiO₂/largely crystalline HfO₂ with an oxide layer of 50% Lu and 50% Nd", "family": "dipole layers between amorphous silica and largely crystalline hafnia", "design": {"dopant": "Lu", "codopant": "Nd", "share": 50}, "added_cations_1e14_per_cm2": {"Lu": 3.63, "Nd": 3.63}, "method": "Learned potentials made this structure. NEP89 quenched the two films, and PET-MAD relaxed them, and then, with every mass set to 25 u, melted the middle of the stack at 5000 K, held it at 3200 K for 4.5 ps, cooled it to 1400 K in 9 ps and then to 100 K, and relaxed it. r²SCAN in our DFT code at 500 eV (PAW, Γ point, dipole correction) then relaxed it for up to 12 steps, towards 0.12 eV/Å. Atoms tagged 0 stayed where the potentials put them, and those tagged 2 moved as one body. The undoped stacks' and crystalline oxides' values were calculated beforehand in our DFT code, with the same PAW files. A threshold shift is the vacuum step of a blank, which is the same stack with a layer of HfO₂, less this stack's. The learned potential is poor for open 4f shells, so it melted La in place of Nd, and only the DFT relaxation tells the two apart. There Nd is trivalent, with its 4f electrons held in the core, so their levels are left out of the gap.", "check_against_measurements": "This method missed its check: for six elements, differences between mean shifts were 0.32 V off, where 0.25 was allowed and predicting no change gives 0.44. That supports a large change's direction, and not its size. The other quantities are unchecked. No measured shift was compared for Lu. No measured shift was compared for Nd.", "limits": "There is no silicon channel, gate metal or fixed charge, and the layer was put at the interface by hand. The potentials have no explicit long-range electrostatics. PET-MAD's energies favour large dipoles more than r²SCAN's do, so it probably exaggerates differences between layers. The slab's free faces can set its gap. The melt's height is fixed by an assumed volume for each oxide, which the added thickness mostly repeats.", "note": "This is one small glass. Its step scatters from glass to glass by 0.6 to 1.2 V, depending on the layer, so only the mean of many is a prediction. A state's shares are as our DFT code divides it among the atoms, and another division would give other shares.", "caution": "Some of these results are doubtful; see the notes after them.", "zero_of_the_shifts": "The blank only adds HfO₂ to HfO₂, which should shift nothing, yet its vacuum step lies 0.26 ± 0.05 V from that of the stack with no layer, for an unknown cause. So the zero of these shifts is unsure by about that much, and those from the blank were mostly more negative than the measured ones.", "threshold_shift_of_all_cells_V": {"mean": -0.295, "standard_error": 0.064, "cells": 128, "mean_from_the_stack_with_no_layer": -0.03}, "r2SCAN": {"vacuum_step_hafnia_less_silica_eV": -1.387, "slab_gap_eV": 3.929, "highest_filled_state_shares": {"O": 0.94, "Si": 0.01, "Hf": 0.04, "Nd": 0.01, "Lu": 0.0}, "lowest_empty_state_shares": {"O": 0.39, "Si": 0.0, "Hf": 0.6, "Nd": 0.0, "Lu": 0.0}, "threshold_shift_V": -0.133, "largest_force_left_eV_per_angstrom": 0.105, "dopants": {"Lu": {"effective_coordination_number": 4.88, "oxygen_bond_angstrom": 2.168, "share_of_its_oxygens_on_Si": 0.5, "share_of_its_oxygens_on_Hf": 0.38}, "Nd": {"effective_coordination_number": 5.7, "oxygen_bond_angstrom": 2.432, "share_of_its_oxygens_on_Si": 0.43, "share_of_its_oxygens_on_Hf": 0.52}}, "Si_O_Si_bridges": 42, "oxygens_on_one_Si": 13, "O_O_bonds": 0}, "structure_from_the_learned_potentials": {"cell_angstrom": [10.5, 10.5, 29.0], "elements": "O Si O Si O O O Si O O Si Si O O Si Si O Si O Si O O O O O O Si O O Si Si O Si O O O O O O O O O Si O Si Si Si Si O O O O O O O O Si Si O O O O Si Si O O Si O O O O Si O O Hf O Hf O O O O O O O Hf Hf O Hf O O O O O O O O O O O Hf O Hf O O O Hf Hf O Hf O Hf O O O O Hf O O O O O Hf Hf Hf O Hf O Hf O O O O O Hf Hf O Hf Hf Hf O Hf O Hf O O O O Nd O O O Lu Nd O Nd O O O O Lu Lu Nd O Lu", "tags": "10011010111001110001011000111001110010000001100101111000100010110011111012112111111111122212211122222221211122212221212122211111222121122221112211111111111111111111", "positions_angstrom": [[7.698, 0.117, 10.179], [8.084, 5.656, 6.609], [2.458, 1.23, 7.806], [2.732, 1.374, 10.697], [3.959, 6.635, 12.525], [4.621, 7.228, 5.514], [2.739, 2.756, 9.804], [8.967, 0.831, 7.194], [7.66, 0.416, 18.213], [4.079, 6.065, 9.947], [3.115, 3.365, 12.907], [7.81, 8.662, 6.811], [7.625, 8.585, 8.444], [8.364, 7.071, 10.642], [3.114, 6.046, 11.267], [6.771, 9.41, 9.576], [8.011, 5.58, 8.238], [2.859, 3.557, 5.776], [8.404, 7.239, 6.282], [8.438, 7.036, 12.309], [5.014, 1.647, 7.252], [4.533, 9.647, 13.089], [9.786, 3.361, 12.99], [6.356, 9.006, 6.179], [0.539, 3.223, 7.974], [4.599, 8.04, 7.978], [7.066, 1.478, 10.839], [9.011, 4.571, 10.409], [7.068, 7.192, 13.119], [5.016, 5.669, 5.928], [3.93, 6.607, 8.404], [5.884, 8.943, 10.88], [1.249, 7.368, 9.262], [2.575, 4.62, 11.916], [9.648, 1.973, 6.245], [4.716, 5.544, 7.506], [1.282, 0.81, 10.305], [10.43, 6.488, 8.962], [6.643, 5.344, 5.844], [5.637, 10.237, 8.767], [2.336, 6.854, 8.162], [2.965, 3.714, 7.388], [6.07, 1.26, 8.399], [6.005, 0.933, 11.973], [4.59, 9.782, 17.741], [10.417, 3.417, 6.455], [4.815, 8.59, 6.448], [9.677, 9.787, 12.663], [9.85, 0.458, 8.488], [9.981, 9.822, 11.074], [0.996, 9.432, 16.434], [2.99, 1.934, 12.166], [1.835, 6.981, 10.775], [3.967, 4.629, 5.181], [7.546, 1.38, 7.752], [0.984, 8.976, 9.053], [5.008, 10.147, 11.644], [3.644, 0.997, 6.663], [3.87, 9.921, 6.233], [9.304, 4.615, 6.224], [4.566, 3.666, 13.508], [1.226, 3.705, 5.473], [8.958, 5.946, 9.544], [8.729, 4.146, 11.992], [8.76, 9.914, 6.406], [3.258, 1.998, 5.417], [0.218, 10.272, 9.688], [3.799, 0.142, 10.648], [6.114, 2.192, 9.716], [7.286, 4.211, 12.824], [9.698, 6.482, 15.633], [2.073, 2.758, 8.34], [3.198, 2.8, 17.917], [3.237, 9.274, 21.997], [6.612, 1.624, 19.539], [1.894, 5.439, 19.822], [1.484, 8.159, 22.282], [1.501, 7.926, 20.078], [1.461, 7.3, 14.416], [4.249, 0.141, 16.401], [5.578, 4.924, 15.712], [8.029, 8.229, 20.02], [4.972, 2.673, 20.21], [8.531, 5.575, 19.665], [3.249, 1.717, 19.626], [3.434, 6.874, 19.567], [9.931, 9.978, 19.018], [10.235, 0.246, 23.385], [8.484, 4.344, 23.811], [4.983, 4.344, 23.819], [5.105, 5.753, 19.003], [8.486, 1.538, 23.76], [1.487, 9.598, 23.809], [5.057, 7.906, 20.255], [8.496, 2.306, 20.086], [8.348, 3.985, 16.411], [10.234, 9.274, 21.996], [8.483, 9.596, 23.811], [4.984, 6.787, 23.762], [3.236, 5.494, 23.387], [10.232, 1.497, 21.8], [3.237, 0.243, 23.388], [1.482, 6.788, 23.754], [10.087, 7.546, 18.211], [1.481, 1.54, 23.758], [1.175, 9.103, 18.404], [1.942, 4.418, 17.958], [6.503, 2.686, 17.876], [6.735, 0.244, 23.387], [3.237, 4.024, 21.996], [8.483, 2.908, 22.285], [1.812, 0.356, 19.105], [6.731, 4.025, 21.998], [3.236, 1.497, 21.805], [4.985, 9.595, 23.814], [10.326, 1.409, 19.599], [6.729, 6.748, 21.805], [9.304, 5.701, 12.602], [6.732, 9.276, 21.995], [1.441, 2.676, 20.108], [10.234, 6.746, 21.801], [8.483, 8.159, 22.285], [6.733, 5.493, 23.389], [10.404, 8.379, 15.133], [7.328, 6.855, 17.69], [8.275, 2.048, 16.857], [10.479, 4.88, 18.307], [8.925, 5.624, 17.251], [1.487, 4.346, 23.811], [3.236, 6.747, 21.804], [4.988, 1.538, 23.764], [8.59, 9.034, 16.067], [8.486, 6.785, 23.755], [6.796, 6.59, 19.756], [0.004, 6.272, 19.78], [10.236, 4.022, 21.996], [4.985, 8.157, 22.286], [1.486, 2.908, 22.284], [10.236, 5.494, 23.384], [1.138, 3.907, 16.248], [8.242, 8.969, 18.123], [9.438, 8.173, 12.992], [4.984, 2.907, 22.288], [6.733, 1.499, 21.804], [3.395, 8.663, 18.188], [10.154, 1.937, 17.72], [8.206, 2.394, 11.434], [6.521, 9.455, 14.864], [8.313, 0.0, 13.141], [0.349, 10.01, 13.778], [5.963, 8.928, 17.429], [8.121, 2.073, 13.663], [1.08, 1.536, 15.699], [4.807, 0.362, 19.005], [0.553, 4.994, 14.245], [2.093, 3.152, 14.127], [6.845, 1.477, 15.358], [4.95, 7.586, 15.046], [9.47, 1.701, 15.234], [3.34, 8.094, 13.893], [5.758, 5.503, 13.651], [4.951, 2.734, 16.075], [3.027, 6.044, 17.547], [5.146, 6.547, 16.909]]}, "structure_after_r2SCAN": {"cell_angstrom": [10.5, 10.5, 29.0], "elements": "O Si O Si O O O Si O O Si Si O O Si Si O Si O Si O O O O O O Si O O Si Si O Si O O O O O O O O O Si O Si Si Si Si O O O O O O O O Si Si O O O O Si Si O O Si O O O O Si O O Hf O Hf O O O O O O O Hf Hf O Hf O O O O O O O O O O O Hf O Hf O O O Hf Hf O Hf O Hf O O O O Hf O O O O O Hf Hf Hf O Hf O Hf O O O O O Hf Hf O Hf Hf Hf O Hf O Hf O O O O Nd O O O Lu Nd O Nd O O O O Lu Lu Nd O Lu", "tags": "10011010111001110001011000111001110010000001100101111000100010110011111012112111111111122212211122222221211122212221212122211111222121122221112211111111111111111111", "positions_angstrom": [[7.695, 0.154, 10.144], [8.084, 5.656, 6.609], [2.458, 1.23, 7.806], [2.725, 1.383, 10.692], [3.953, 6.678, 12.49], [4.621, 7.228, 5.514], [2.733, 2.766, 9.802], [8.967, 0.831, 7.194], [7.641, 0.57, 18.062], [4.072, 6.048, 9.94], [3.104, 3.391, 12.88], [7.81, 8.662, 6.811], [7.625, 8.585, 8.444], [8.358, 7.086, 10.618], [3.1, 6.068, 11.252], [6.783, 9.426, 9.573], [8.011, 5.58, 8.238], [2.859, 3.557, 5.776], [8.404, 7.239, 6.282], [8.451, 7.068, 12.282], [5.014, 1.647, 7.252], [4.572, 9.741, 13.081], [9.812, 3.41, 12.97], [6.356, 9.006, 6.179], [0.539, 3.223, 7.974], [4.599, 8.04, 7.978], [7.086, 1.529, 10.79], [9.06, 4.589, 10.383], [7.077, 7.223, 13.074], [5.016, 5.669, 5.928], [3.93, 6.607, 8.404], [5.905, 8.983, 10.89], [1.244, 7.375, 9.252], [2.542, 4.654, 11.912], [9.648, 1.973, 6.245], [4.716, 5.544, 7.506], [1.285, 0.803, 10.305], [10.43, 6.488, 8.962], [6.643, 5.344, 5.844], [5.637, 10.237, 8.767], [2.336, 6.854, 8.162], [2.965, 3.714, 7.388], [6.07, 1.26, 8.399], [6.02, 1.007, 11.933], [4.587, 9.91, 17.563], [10.417, 3.417, 6.455], [4.815, 8.59, 6.448], [9.631, 9.834, 12.606], [9.85, 0.458, 8.488], [9.941, 9.831, 11.024], [1.01, 9.642, 16.262], [2.953, 1.952, 12.162], [1.831, 7.004, 10.766], [3.967, 4.629, 5.181], [7.546, 1.38, 7.752], [0.984, 8.976, 9.053], [5.04, 10.208, 11.624], [3.644, 0.997, 6.663], [3.87, 9.921, 6.233], [9.304, 4.615, 6.224], [4.58, 3.684, 13.419], [1.226, 3.705, 5.473], [8.962, 5.961, 9.533], [8.77, 4.192, 11.963], [8.76, 9.914, 6.406], [3.258, 1.998, 5.417], [0.22, 10.275, 9.673], [3.81, 0.168, 10.641], [6.11, 2.23, 9.683], [7.304, 4.249, 12.754], [9.706, 6.558, 15.489], [2.073, 2.758, 8.34], [3.154, 2.867, 17.663], [3.219, 9.481, 21.794], [6.582, 1.792, 19.356], [1.85, 5.631, 19.673], [1.467, 8.367, 22.08], [1.481, 8.115, 19.895], [1.456, 7.359, 14.325], [4.278, 0.225, 16.187], [5.557, 4.979, 15.595], [8.053, 8.387, 19.848], [4.94, 2.844, 20.012], [8.509, 5.739, 19.494], [3.244, 1.865, 19.424], [3.413, 7.028, 19.39], [9.914, 10.163, 18.814], [10.218, 0.454, 23.183], [8.466, 4.551, 23.609], [4.965, 4.551, 23.616], [5.084, 5.879, 18.916], [8.469, 1.746, 23.558], [1.47, 9.805, 23.606], [5.035, 8.1, 20.047], [8.479, 2.482, 19.878], [8.343, 4.098, 16.243], [10.217, 9.481, 21.793], [8.466, 9.803, 23.608], [4.967, 6.994, 23.559], [3.219, 5.701, 23.185], [10.214, 1.704, 21.598], [3.219, 0.45, 23.185], [1.464, 6.995, 23.552], [10.088, 7.732, 17.999], [1.463, 1.747, 23.555], [1.162, 9.283, 18.232], [1.891, 4.509, 17.856], [6.447, 2.827, 17.696], [6.718, 0.452, 23.185], [3.22, 4.231, 21.794], [8.466, 3.116, 22.083], [1.778, 0.512, 18.994], [6.713, 4.232, 21.795], [3.219, 1.704, 21.603], [4.968, 9.802, 23.612], [10.32, 1.58, 19.424], [6.712, 6.955, 21.603], [9.332, 5.744, 12.571], [6.715, 9.483, 21.793], [1.449, 2.899, 19.864], [10.217, 6.954, 21.598], [8.466, 8.367, 22.082], [6.716, 5.7, 23.187], [10.408, 8.469, 15.037], [7.291, 6.969, 17.516], [8.25, 2.179, 16.726], [10.445, 5.044, 18.17], [8.896, 5.73, 17.092], [1.47, 4.553, 23.608], [3.218, 6.954, 21.601], [4.971, 1.745, 23.561], [8.576, 9.134, 15.916], [8.469, 6.992, 23.552], [6.786, 6.748, 19.574], [-0.025, 6.471, 19.592], [10.218, 4.229, 21.793], [4.967, 8.364, 22.084], [1.469, 3.116, 22.081], [10.218, 5.701, 23.182], [1.066, 4.069, 16.144], [8.246, 9.125, 17.95], [9.443, 8.217, 12.948], [4.966, 3.114, 22.085], [6.716, 1.706, 21.601], [3.374, 8.82, 17.992], [10.158, 2.12, 17.561], [8.242, 2.432, 11.366], [6.461, 9.592, 14.84], [8.251, 0.016, 13.075], [0.325, 10.102, 13.679], [5.984, 9.087, 17.283], [8.071, 2.111, 13.573], [1.014, 1.677, 15.596], [4.778, 0.512, 18.807], [0.563, 5.088, 14.158], [2.128, 3.208, 14.136], [6.773, 1.558, 15.24], [4.958, 7.676, 14.965], [9.398, 1.71, 15.137], [3.338, 8.179, 13.838], [5.762, 5.551, 13.557], [4.904, 2.787, 15.906], [3.021, 6.12, 17.419], [5.134, 6.587, 16.776]]}, "notes_on_the_results": {"known_limit": "Where our DFT code holds a lanthanide's 4f shell in the core, it uses pslibrary's PAW files with an added f projector. That projector was set by agreement with VASP, so a repeat in VASP isn't wholly independent. "}, "run_times": ["melt and quench of 2 cells with the learned potential PET-MAD, 64 runs (164 atoms): 2,451 to 6,297 s each on 4 vCPUs (AMD EPYC, Intel Xeon).", "r²SCAN relaxation in our DFT code, 128 runs (164 atoms): 128 to 1,250 s each on 16 vCPUs (AMD EPYC, Intel Xeon).", "HSE06 single point in our DFT code, 4 runs (164 atoms): 422 to 1,020 s each on 16 vCPUs (AMD EPYC, Intel Xeon)."]}